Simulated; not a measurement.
{"formula": "Y2SiAt2", "space_group": "R-3m", "property": "spin–orbit splittings at the band edges", "method": {"name": "r²SCAN with spin–orbit coupling", "program": "dft", "known_error": "In our tests on 11 semiconductors with no atom heavier than tellurium, r²SCAN's split-off energies were typically 5% under the measured ones (in Carrier and Wei, arXiv:cond-mat/0403409), while its gaps are usually too narrow, and its spin splittings have had only one test against measurement (Sakano et al., arXiv:1205.3005)."}, "notes": ["The bands, and so the gap, were made self-consistent with spin–orbit coupling, with no atom moved.", "The remaining notes are on the crystal's structure and ground state.", "Nearly all the compounds of At from which the hull is built are copies of like elements' compounds, so a missing competing phase is likelier than usual.", "Spin–orbit coupling, left out unless a result names it, is strong in At. In our r²SCAN tests it raised four astatides' formation energies by 0.2 eV per At atom, lowered KAtF₄'s by as much, and narrowed the astatides' gaps by up to 0.9 eV.", "With spin–orbit coupling a gap in r²SCAN+rVV10 is usually too narrow, so it needn't be nearer the real one than the gap without."], "caution": "The crystal's structure or ground state is in some doubt; see the notes after the results.", "values": {"r²SCAN_gap_without_the_coupling_eV": 0.27, "r²SCAN_gap_with_the_coupling_eV": 0.0}, "structure": {"cell": {"a": 4.244, "c": 32.411}, "sites": [["Y", "6c", 0, 0, 0.3807], ["Si", "3a", 0, 0, 0], ["At", "6c", 0, 0, 0.2207]], "relaxed_in": "r²SCAN+rVV10", "starting_structure": "a guess, made by putting other elements into another crystal's structure, with its cell estimated from like compounds, by learned potentials and a fit to DFT's volumes"}, "ground_state": {"method": "r²SCAN+rVV10", "program": "dft", "energy_above_hull_meV_per_atom": 0, "magnetic_order": "none"}, "notes_on_the_results": {"notes": ["With the coupling any gap is under 0.05 eV in this functional, so there are no band edges to tell of.", "HSE06 with the coupling keeps a gap, of 0.07 eV.", "The remaining notes are on the crystal's structure and ground state.", "In r²SCAN+rVV10, a gap as narrow as this crystal's is often half the real one, or less.", "Spin–orbit coupling takes the ground state's density of states at the Fermi level from 0.00 to 0.06 per eV per atom."]}, "run_times": {"this_property": ["r²SCAN single point, 2 runs (5 atoms): 2 s (64 k-points) and 5 s (338 k-points) on 4 vCPUs (AMD EPYC).", "r²SCAN single point with band energies, 2 runs (5 atoms, 169 k-points): 4 s (bands at 8 k-points) and 7 s (bands at 89 k-points) on 4 vCPUs (AMD EPYC).", "r²SCAN+SOC single point with band energies (5 atoms, 100 k-points, with a search for the band edges over many further k-points): 44 s on 16 vCPUs (AMD EPYC).", "Together these used 13 vCPU-minutes."]}}